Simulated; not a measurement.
{"formula": "Sn2TeSe2", "space_group": "Immm", "property": "optical response and colour of a metal", "method": {"name": "r²SCAN+rVV10", "program": "dft", "known_error": "In our tests on 21 metals, its reflectance near 633 nm missed the measured one by 4 percentage points in the median, but by 19 to 28 in copper, TiN and AuAl₂, and in an earlier test by 38 in VN."}, "notes": ["The spectrum is that of independent particles, without local fields or spin–orbit coupling. The free electrons' damping isn't calculated, but taken as 0.1 eV. The transitions between bands are smeared by 0.1 eV, and their lifetimes, which would smooth peaks and dips, are left out.", "A reflectance is a flat surface's at normal incidence, and the colour is that of its mirror reflection in daylight. They and ε are means over polarisations. The film is free-standing and has that mean ε, and the sunlight is AM1.5G. The sphere is far smaller than the wavelength, and a value for a range is a mean over photon energy. The dip is the lowest clear local minimum from 390 to 750 nm, and its place is only rough.", "The lowest plasmon is taken as the first energy at which ε₁ rises through zero with an ε₂ under 2, or under 5 if that zero is sharp. The strongest peak of energy loss can lie far higher. Over 8 eV ε₁ often grazes zero, so the plasmon can be many eV wide, and another zero could have counted. Its energy hasn't been tested against measurement."], "values": {"unscreened_plasma_energy_of_free_electrons_eV": 3.77, "least_unscreened_plasma_energy_over_polarisations_eV": 3.1, "polarisation_of_plasmon_and_onset": "along a", "lowest_plasmon_eV": 15.94, "interband_onset_eV": null, "reflectance_percent": {"450 nm": 44, "550 nm": 44, "633 nm": 45, "650 nm": 44}, "permittivity_at_633_nm": {"ε1": 10, "ε2": 17}, "dip_in_reflectance": {"wavelength_nm": 730, "reflectance_percent": 40}, "interband_ε2": {"0.5 eV": 21, "0.75 eV": 8.1, "1 eV": 6.6, "1.25 eV": 17, "1.5 eV": 12, "2 eV": 17, "3 eV": 15, "5 eV": 7.6}, "colour_CIELAB": {"L*": 73, "a*": 0, "b*": 1, "C*": 1}, "sunlight_absorbed_by_an_opaque_piece_percent": 53, "daylight_through_a_10_nm_film_percent": 28, "width_of_hyperbolic_range_eV": 0.25, "absorption_of_a_small_sphere_in_water_um2_per_um3": {"400 to 700 nm": 13, "700 to 1350 nm": 6.7}, "mean_interband_ε2_from_800_to_2500_nm": 12}, "structure": {"cell": {"a": 4.134, "b": 5.736, "c": 12.188}, "sites": [["Sn", "4i", 0, 0, 0.1773], ["Te", "2b", 0, 0.5, 0.5], ["Se", "4j", 0.5, 0, 0.3302]], "relaxed_in": "r²SCAN+rVV10", "starting_structure": "a calculated one from the Alexandria database"}, "ground_state": {"method": "r²SCAN+rVV10", "program": "dft", "energy_above_hull_meV_per_atom": 79, "magnetic_order": "none"}, "notes_on_the_results": {"notes": ["The free electrons' plasma energy is 3.77 eV (4.5 along a, 3.6 along b and 3.1 along c). The plasmon is given for light polarised along a, where the crystal conducts best. That polarisation's ε₁ first rises through zero at 1.17 eV, but with an ε₂ of 8.6 that is too damped to count as a plasmon. The lowest zero that is sharp, or has little loss, is the plasmon at 15.94 eV. By axis, the lowest plasmons are: none under 8 eV (a zero at 1.17 eV is too damped) along a, 6.69 eV (a zero at 0.89 eV is too damped) along b and none under 8 eV (a zero at 0.66 eV is too damped) along c.", "Up to 8 eV, the mean ε₂ of the transitions between bands has local peaks of 28 at 0.4 eV, 17 at 1.3 eV, 17 at 2.1 eV and 16 at 3.5 eV. For light polarised along a, the ε₂ of the transitions between bands is already over 1 at 0.3 eV, the lowest energy that is looked at, so no onset is given. A clear window, in which it stays under 1 just above the plasmon, is looked for only where the plasmon lies under 5 eV.", "At 633 nm, depending on the polarisation, it reflects 41% along a, 51% along b and 44% along c, a contrast of 10 points.", "Between 0.5 and 5 eV, a small sphere of it in water absorbs with its most prominent peak at 1.09 eV, where its cross-section for each volume is 7.2 μm² per μm³ and ε is −3.8 + 7.7i for the polarisation that absorbs most. By 5 eV that cross-section has risen further, to 75. The sphere's plasmon needs ε₁ near −3.5 and a small ε₂.", "From 0.77 eV to 1.02 eV the crystal is hyperbolic: ε₁ is negative for one polarisation and positive for another, and in both larger in size than ε₂. The loss matters least at 0.88 eV, where ε is −19 + 9.1i along a, −0.73 + 7.3i along b and 14 + 6.7i along c. Its lower end is set by the positive ε₁, and just beyond it ε is 6.7 + 7.2i along c. Its upper end is set by the negative ε₁, and just beyond it ε is −7.4 + 7.6i along a."]}, "run_times": {"this_property": ["r²SCAN+rVV10 single point with independent-particle optics (5 atoms, 432 k-points, 79 bands, k·p interpolation between the k-points): 2.0 min on 4 vCPUs (Intel Xeon)."]}}